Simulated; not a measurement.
{"defect": "a dangling bond on O, backed by one Si", "passivant": "F in place of the O", "place": "5.4 Å into the amorphous SiO₂ from interface 1, Si(001) under SiO₂", "stack": "SiO₂ on Si(001) (model 3)", "series": ["one dangling bond's passivants (at H115, a dangling bond on O, backed by one Si) in a stack of SiO₂ on Si(001) (model 3), by the passivant", "F in place of the X (X is the site's own atom), at the dangling bond that H115 leaves in a stack of SiO₂ on Si(001) (model 3), and in stacks of the same bonding, by the channel's share of Ge"], "model": "The clean cell has 208 atoms and is 10.9 × 10.9 Å in the plane. It repeats 18 Å of Si and 12 Å of amorphous SiO₂, with no vacuum. In the plane the Si has r²SCAN's lattice constant (a = 5.444 Å). The film is one small, fully bonded network of about 2.2 g/cm³, which stands in for the glass. The channel's atoms with one, two and three bonds to O number 2, 5 and 2 at interface 1, and 2, 5 and 0 at interface 2. The cell is one of 48 networks that were annealed by switching bonds under a model of springs, with six H atoms on chosen sorts of site. The learned potential PET-MAD relaxed the lowest, and r²SCAN chose among eight for a low energy, a clean gap, a small field in the channel and a usual density. The cell was aged until 47 anneals and pushes with PET-MAD proposed nothing that r²SCAN put 0.01 eV lower. r²SCAN then relaxed its atoms and its period. A real interface has many local structures, and this is only one. The disorder of so small a cell leaves a built-in field of about 0.5 V/nm in the film, in HSE06, which shifts its levels with depth.", "method": "Plane-wave PAW DFT in our DFT code, with waves that fade out about a cutoff of 510 eV and end at 561, the one k-point (¼, ¼, ¼) and 0.01 eV of Gaussian smearing. The meta-GGA r²SCAN and the screened hybrid HSE06 each relaxed all the atoms, at a fixed lattice. The learned potential PET-MAD, which knows no charge, relaxed 11 starts of the bare defect and 13 with the passivant, and proposed their forms. Rough neutral single points, and then the relaxed states' orbitals, suggested which charges could be stable with the Fermi level between about -1.6 and 2.7 eV on HSE06's scale below. No charge past ±4 was tried, nor past ±2 in a cell that differs from the clean one only by an O atom or an added H. r²SCAN relaxed the likeliest forms, and any that were built by rule, with the charge +1, 0 or −1 when bare and 0 with the passivant. HSE06 relaxed the lowest of them, and further starts. Each charge's lowest state was then solved again with a free spin and a search for lower electronic states. A charge counts only if it stays at the defect, and its periodic images are removed by this study's own solution of Komsa and Pasquarello's model for layered dielectrics. The single points are only of the charges that HSE06 holds. So small a cell can't show a shallow level. A layer's band edges are calculated apart, in the same functional on a k-mesh, and lined up by the potential at its inner atoms. They are the bulk material's, and lack a thin layer's confinement, though a monolayer's are those of the lone sheet. A crystal's have r²SCAN's shift from spin–orbit coupling, which nothing else has, and a glass's lie in the tails of its bands. No energy has vibrations or temperature.", "known_errors": "Against 10 measured activation energies of H₂'s reaction with dangling bonds and of the H's loss, with zero-point terms, HSE06 was 0.35 eV off on average (16% of their size). That missed our marks, but beat predicting no change between like cases. The others' mean misses were: HISS 0.36 eV (17%), r²SCAN 0.39 eV (18%). At the Si and Ge of a channel, its barriers counted from H₂ in the gas were on average 0.33 eV too low (21%), and its energies to free an H atom 0.48 eV too high (18%). Some of the measured barriers count from H₂ dissolved in the oxide, which could move that first error by 0.1 eV (6%) either way. Those are all in Si, SiGe, SiC or SiO₂, and no other material's, passivant's or step's energy was checked. r²SCAN's anharmonic X–H stretches were on average 2.6% from 12 measured ones, some of them on free surfaces. That failed our check, as it did no better between like cases than predicting no change. Against 10 measured levels of dangling bonds at Si and SiC under SiO₂, HSE06 was 0.58 eV off on average (28% of the gap). That failed our check, as it did no better between like cases than predicting no change. On Si its +1/0 levels were on average 0.31 eV too low (28%), and its 0/−1 levels 0.13 eV too high (12%). On SiC those of a C adatom over a second-layer C, which may not be the measured centre, were 2.01 eV too high (62%). Against 46 measured levels of main-group defects in bulk crystals, placed in the middle of such stacks' channels, HSE06 gave a value for 43, and was 0.13 eV off on average (7% of the gap). That missed our marks, but beat predicting no change between like cases. Against 24 measured levels of transition metals placed likewise, HSE06 was 0.18 eV off on average (13% of the gap). That passed our check. Against 9 measured levels in insulators, which are less surely assigned, HSE06 gave a value for 7, and was 0.54 eV off on average (8% of the insulator's calculated gap), mostly too low. That missed our marks, but beat predicting no change between like cases. Against 36 measured valence offsets at insulators, HSE06 was 0.73 eV off on average (36% of their size), mostly too low. That missed our marks, but beat predicting no change between like cases. HSE06's isotropic hyperfine couplings were a median of 22% from 9 measured ones. That missed our marks, but beat predicting no change between like cases. This stack's HSE06 barrier for holes from Si into amorphous SiO₂, as a mean over its interfaces, is 0.69 eV (15%) under the median of 4 laboratories' measurements. This stack's HSE06 barrier for electrons from the valence edge of Si into amorphous SiO₂, as a mean over its interfaces, is 0.55 eV (13%) under the median of 2 laboratories' measurements. A 4×4 k-mesh moved r²SCAN's formation energies of seven defects by up to 0.03 eV (about 1%) in a stack on Si that is 12 Å wide, and a Si vacancy's by 0.18 eV (about 5%) in one of 11 Å. The search for forms had one round unless the method says two, and it can miss a lower one, above all in a glass. After one round, a harder search put some charge over 0.1 eV lower in r²SCAN in 18 of 70 random defects, by 0.55 eV on average (19% of those formation energies) and up to 1.3. After two, a third round did so in 8 of 50 others, by 0.47 eV on average (23% of those formation energies) and up to 1.0. A state with fewer than two unpaired electrons had our DFT code's light search for lower electronic states, and its standard one lowered none of 180 such states. In 139 defects, VASP's r²SCAN levels on the same structures differed by 0.02 eV on average (0.8% of the first layer's HSE06 gap). In 73 cases drawn at random, a wider search from another seed found a passivated form over 0.1 eV lower in r²SCAN for 21, by up to 3.44 eV (74% of its binding energy). In 69 cases, VASP's r²SCAN binding energy on the same structures differed by 0.03 eV on average (0.5%).", "notes": ["Bare: The defect may have further levels in its own layer's wider gap, since a charge whose orbital lies in the bands of Si can't be kept on it here.", "Bare: At a level outside the gap of Si, one of the two charges would in time give its carrier to those bands. It stays at the defect here, since this thin cell's gap is wider or its own atoms hold it.", "With the passivant: No other charge was run, as no form had an orbital at the defect that could take one in that range. This cell can't show a shallow level.", "With the passivant: The defect may have further levels in its own layer's wider gap, since a charge whose orbital lies in the bands of Si can't be kept on it here."], "conventions": "Edges, levels and orbitals count from each functional's own valence edge of Si, where that layer comes nearest to the bare defect. A built-in field makes that edge vary with depth, which moves any energy that changes the charge. A binding energy is what it takes to remove the passivant, and a reaction energy is negative where passivation gives energy off. An energy at an edge or at mid-gap has the Fermi level there in Si, and each defect in its lowest held charge. Atoms keep their numbers in the clean stack, added ones follow those, and z runs across the layers. Each near atom is at its periodic image nearest the defect, so a bond may cross the cell's edge. An IAO charge is an atom's charge in our DFT code's intrinsic atomic orbitals.", "band_edges_eV": {"HSE06": {"Si": {"valence": 0.0, "conduction": 1.13}, "amorphous SiO₂": {"valence": -3.76, "conduction": 3.71}}, "HISS": {"Si": {"valence": 0.0, "conduction": 1.41}, "amorphous SiO₂": {"valence": -4.26, "conduction": 4.28}}, "TASK": {"Si": {"valence": 0.0, "conduction": 1.0}, "amorphous SiO₂": {"valence": -3.56, "conduction": 4.94}}, "r²SCAN": {"Si": {"valence": 0.0, "conduction": 0.76}, "amorphous SiO₂": {"valence": -3.17, "conduction": 3.19}}, "G₀W₀ from HSE06, in the bulk crystal, on HSE06's scale, with no like correction to the defect's levels": {"known_error": "G₀W₀'s edges aren't shown to be better than the hybrids'. It has no vertex terms or vibrations, its gap of Si is 1.41 eV, or 26% over the 1.12 measured at room temperature, and a start from r²SCAN made seven crystals' gaps 6 to 15% narrower.", "Si": {"valence": -0.55, "conduction": 0.86}}}, "reaction_energy_at_mid-gap_eV": {"exchanging atoms with F₂ molecules and O₂ molecules": {"HSE06": -3.18, "HISS": -3.36, "r²SCAN": -3.0}}, "effect on the gap of Si": {"bare, it has the charge −1 across the gap, as a fixed charge or an ionised acceptor; with the passivant, it is neutral across the gap": ["HSE06", "r²SCAN"], "bare, it has a deep level in the gap; with the passivant, it is neutral across the gap": ["HISS"]}, "lowest_held_charges_as_the_Fermi_level_rises_through_that_gap": {"bare": {"HSE06": ["−1"], "HISS": ["0", "−1"], "TASK": ["−1"], "r²SCAN": ["−1"]}, "passivated": {"HSE06": ["0"], "HISS": ["0"], "r²SCAN": ["0"]}}, "charge_transition_levels_eV": {"bare": {"0/−1": {"HSE06": -0.1, "HISS": 0.18, "TASK": -0.59}}, "passivated": "No deep level was found."}, "agreement_of_the_functionals": {"all_give_the_reaction_with_the_elements_one_sign": true, "all_give_one_effect_on_the_gap": false}, "bare_at_mid-gap_in_HSE06": [{"charge": "−1", "net_spin_moment_mu_B": 0, "atoms": [{"atom": "O114", "bonds_angstrom": {"Si124": 1.532}, "iao_charge": -1.06, "iao_charge_in_the_clean_stack": -0.86}], "largest_move_of_a_host_atom_angstrom": {"within 5 Å": 0.28, "beyond": 0.11}, "localised_orbitals": [{"eV": -1.67, "spin": "both", "filling": 1.0, "share_on_the_near_atoms": 0.95, "largest_shares": {"O114": 0.7}}, {"eV": -0.11, "spin": "both", "filling": 1.0, "share_on_the_near_atoms": 0.99, "largest_shares": {"O114": 0.84}}, {"eV": -0.09, "spin": "both", "filling": 1.0, "share_on_the_near_atoms": 0.99, "largest_shares": {"O114": 0.83}}], "included_correction_for_periodic_images_eV": 0.17}], "passivated_in_HSE06": [{"charge": "0", "net_spin_moment_mu_B": 0, "atoms": [{"atom": "F209", "bonds_angstrom": {"Si124": 1.577}, "iao_charge": -0.55}], "new_bonds_angstrom": {"Si124–F209": 1.58}, "largest_move_of_a_host_atom_angstrom": {"within 5 Å": 0.14, "beyond": 0.05}, "included_correction_for_periodic_images_eV": 0.0, "near_atoms_angstrom": {"F209": [0.0, 0.0, 0.0], "Si124": [0.1, 0.44, -1.51], "O177": [-1.09, -0.32, -2.27], "O157": [1.53, 0.02, -2.09], "O166": [-0.13, 2.04, -1.64], "O148": [1.05, 1.43, 2.29], "O168": [1.79, 2.36, 0.01], "O162": [-0.93, -0.19, 3.04], "Si126": [0.64, 3.17, -0.76], "Si119": [2.23, 2.23, 1.55], "O158": [3.53, -0.4, -0.37], "Si142": [0.34, 0.68, 3.51], "Si127": [3.02, -0.57, -1.89], "Si138": [-1.7, -1.65, -2.94], "O147": [-0.34, 3.81, 0.34], "O192": [-1.03, -3.02, -2.38], "O180": [3.62, 1.42, 1.55]}}], "run_times": ["r²SCAN relaxation in our DFT code, 7 runs (207 to 208 atoms): 37 to 241 s each on 16 vCPUs (AMD EPYC, AMD EPYC 9755).", "search of the defect's forms with the learned potential PET-MAD, 2 runs (207 atoms): 105 to 143 s each on 16 vCPUs (AMD EPYC).", "r²SCAN single point with a search for lower states in our DFT code, 3 runs (207 to 208 atoms): 67 to 188 s each on 16 vCPUs (AMD EPYC, AMD EPYC 9755).", "r²SCAN rough single points on the proposed forms in our DFT code, 2 runs (207 atoms): 50 to 60 s each on 16 vCPUs (AMD EPYC, AMD EPYC 9755).", "HSE06 relaxation in our DFT code, 3 runs (207 to 208 atoms): 16 to 27 s each on one H200.", "HSE06 single point with a search for lower states in our DFT code, 3 runs (207 to 208 atoms): 27 to 42 s each on one H200.", "HSE06 relaxation in our DFT code (207 atoms): 42 s on one H100.", "HISS single point with a search for lower states in our DFT code (207 atoms): 73 s on one H100.", "HISS single point with a search for lower states in our DFT code, 2 runs (207 to 208 atoms): 46 to 50 s each on one H200.", "TASK single point with a search for lower states in our DFT code, 3 runs (207 to 208 atoms): 72 to 213 s each on 16 vCPUs (AMD EPYC).", "HSE06 relaxation in our DFT code (207 atoms): 156 s on 16 vCPUs (AMD EPYC).", "HSE06 single point with a search for lower states in our DFT code (207 atoms): 824 s on 16 vCPUs (AMD EPYC).", "HISS single point with a search for lower states in our DFT code (207 atoms): 1,175 s on 16 vCPUs (Intel Xeon 6975P-C)."]}